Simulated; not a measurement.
{"formula": "Sr3CrSbO7", "space_group": "I4mm", "property": "effective masses", "method": {"name": "r²SCAN+U without spin–orbit coupling or phonons, as the bare bands' conductivity masses, averaged over each edge's carriers at 300 K", "program": "The DFT code and BoltzTraP2 26.3.1"}, "notes": ["A carrier's mass is the harmonic mean over directions.", "The distance to the next band is the least at one k-point, among the states within 0.1 eV of the edge.", "The moments are held in their order, which a real crystal may have lost at 300 K. Another order, even of nearly the same energy, can halve or double a heavy mass.", "Values are capped at 50 mₑ. A heavier mass is only rough, and the interpolation's noise can make it far too light.", "These masses can depend strongly on the U, and with the same U two codes differed by a quarter in one of our tests. Real carriers in such a crystal may hop as small polarons, which are left out.", "The remaining notes are on the crystal's structure and ground state.", "In our tests on oxides, the gap in r²SCAN with a U missed measured ones by 0.5 eV on average, and was about as often too wide as too narrow.", "r²SCAN+U can choose the wrong magnetic order, or give one to a crystal that really has none."], "caution": "Some of these results are doubtful; see the notes after them.", "values": {"electron_mass_mₑ": 0.62, "electron_masses_by_direction_mₑ": {"in the ab plane": 0.55, "along c": 0.8}, "electron_density_of_states_mass_mₑ": 0.6, "effective_density_of_conduction_states_at_300_K_per_cm3": 1.2e+19, "distance_to_the_next_conduction_band_of_its_spin_eV": 2.04, "hole_mass_mₑ": 3.3, "hole_masses_by_direction_mₑ": {"in the ab plane": 2.2, "along c": "over 50"}, "hole_density_of_states_mass_mₑ": 4.4, "effective_density_of_valence_states_at_300_K_per_cm3": 2.3e+20, "distance_to_the_next_valence_band_of_its_spin_eV": 0.31}, "structure": {"cell": {"a": 3.942, "c": 20.743}, "sites": [["Sr", "2a", 0, 0, 0], ["Sr", "2a", 0, 0, 0.1628], ["Sr", "2a", 0, 0, 0.3712], ["Cr", "2a", 0, 0, 0.5773], ["Sb", "2a", 0, 0, 0.7765], ["O", "2a", 0, 0, 0.483], ["O", "2a", 0, 0, 0.6845], ["O", "2a", 0, 0, 0.8719], ["O", "4b", 0, 0.5, 0.0828], ["O", "4b", 0, 0.5, 0.2808]], "relaxed_in": "r²SCAN+U (U = 1 eV on Cr)", "starting_structure": "a calculated one, made by putting other elements into a structure from the Materials Project or the Crystallography Open Database and relaxing it with the learned potential PET-OMat"}, "ground_state": {"method": "r²SCAN+U", "program": "dft", "energy_above_hull_meV_per_atom": 22, "magnetic_order": "antiferromagnetic"}, "notes_on_the_results": {"notes": ["Holes: 2.23 mₑ in the ab plane and over 100000 along c, with a harmonic mean of 3.34. Their density-of-states mass, with all bands and valleys, is 4.42 mₑ. At the edge's own wavevector, the next band of its spin lies 0.41 eV lower. Among the states within 0.1 eV of the edge, that vertical distance falls to about 0.31 eV.", "The gap of these bands, 0.76 eV, is well under HSE06's, 1.90, but HSE06 can overstate the gaps of such compounds, so either may be the nearer.", "The magnetic cell is twice as large as the crystal's primitive cell. That folds the bands, so the next band can be the same one, brought from another wavevector."], "on_the_method": {"known_error": "We have no test on magnets or on bands as narrow as its holes', whose masses depend strongly on the functional and the U, and whose real carriers often hop as small polarons."}}, "run_times": {"this_property": ["r²SCAN+U single point with band energies, 5 runs (24 atoms, 189 k-points, spin-polarised): from 63 s (bands at 43 k-points) to 2.0 min (bands at 320 k-points) on 16 vCPUs (AMD EPYC), summing to 7.7 min.", "BoltzTraP2, band interpolation and Boltzmann transport (24 atoms, 8 bands, 326 irreducible k-points): 4 s on 4 vCPUs (AMD EPYC).", "Together these used 2.1 vCPU-hours."]}}